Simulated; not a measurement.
{"material": "amorphous Zr₀.₈Sc₀.₂O₁.₁₆N₀.₅ on GaN", "family": "amorphous insulators on GaN and silicon carbide", "design": {"channel": "GaN", "host": "Zr", "guest": "Sc", "share": 0.2, "nitrogen": 0.3}, "what": "one periodic stack of amorphous Zr₀.₈Sc₀.₂O₁.₁₆N₀.₅ and GaN(0001), with two interfaces", "formula": "Ga120Sc8Zr32H18N142O52", "method": "Quenched from the melt with the learned potential PET-MAD, and partly relaxed in r²SCAN with the channel's inner planes held. The barriers use this stack's line-up, HSE06 edges for the channel, and dielectric-dependent PBE0 edges for the vibrating glass. The channel is two mirrored halves, whose backs are capped with hydrogen and face each other across a gap.", "check_against_measurements": {"summary": "Barriers for holes were compared with 18 photoemission values from three groups, mostly of simple oxides on GaN. A change of insulator within one group's values was 0.63 eV off, against 1.03 eV for predicting no change, but among the metal oxides alone it was hardly better than predicting no change. Barriers for electrons failed the same check (1.6 eV off, no better than no change), and oxynitrides, the interface's own dipole and the other properties are unchecked.", "properties": {"barrier for holes": {"bar": "missed, with an error in a change of 0.63 eV, where 0.5 was allowed and predicting no change gives 1.03", "least_change_taken_as_resolved": "0.65 eV"}}, "failed": {"barrier for electrons": "an error in a change of 1.63 eV, against a bar of 0.50 and 1.60 for predicting no change"}}, "known_limit": "Against 12 measured cases on GaN and SiC, ten of this method's conduction edges were within about 0.8 eV, as often high as low. MgO's was about 3 eV too low, and that of an oxide of Al and Ti 1.5 eV too high. So a change in the barrier for electrons between insulators was no better than predicting none.", "caveats": ["By our own rule, a cell is partly crystallised if its cations' strongest Bragg peak is over half a perfect crystal's. Glassy ones have 0.15 to 0.4 of it, and some lie between.", "The hybrid's gaps of these glasses can miss those of real films by about 2 eV either way. Silica's is 9.9 eV against a measured 8.9 (Afanas'ev and Stesmans, 2000), and MgO's barriers on GaN are 2.3 eV for holes and 0.1 for electrons, against a measured 1.2 and 2.8 (Supardan and colleagues, 2019)."], "against_photoemission": "This very pair wasn't compared. In the check's ZrO₂ on GaN, the insulator's conduction edge over the channel's valence edge is 0.32 eV below one group's measured value, and the barrier for holes is 0.75 eV above one group's measured value. Nitrogen moves the valence edge, and this design may miss by another amount.", "quench_ps": 13.8, "partly_crystallised": false, "strongest_bragg_peak_of_the_cations": 0.287, "barriers_ev": {"electrons": 0.465, "holes": 0.233}, "r2scan_gap_at_one_k_point_ev": 2.416, "largest_force_left_ev_angstrom": 0.152, "structure_from_learned_potential": {"lattice_angstrom": [[9.567, 5.524, 0.0], [-9.567, 5.524, 0.0], [0.0, 0.0, 44.541]], "sites_fractional": [["Ga", 0.0021, 0.4994, 0.6304], ["Ga", 0.1657, 0.8325, 0.6311], ["Ga", 0.0025, 0.9999, 0.6286], ["Ga", 0.1703, 0.3349, 0.6305], ["Ga", 0.3344, 0.6687, 0.6279], ["Ga", 0.3337, 0.1658, 0.631], ["Ga", 0.5008, 0.4975, 0.6282], ["Ga", 0.6631, 0.83, 0.6293], ["Ga", 0.4997, 0.9996, 0.6294], ["Ga", 0.6714, 0.3323, 0.6321], ["Ga", 0.8301, 0.6664, 0.6314], ["Ga", 0.8344, 0.1675, 0.6279], ["N", 0.1647, 0.6662, 0.6153], ["N", 0.3315, 0.9986, 0.6157], ["N", 0.1684, 0.1675, 0.6155], ["N", 0.3362, 0.502, 0.6147], ["N", 0.5007, 0.835, 0.6148], ["N", 0.5034, 0.3302, 0.6161], ["N", 0.6671, 0.6654, 0.615], ["N", 0.8335, 0.9989, 0.6156], ["N", 0.667, 0.166, 0.6154], ["N", 0.8346, 0.5007, 0.6172], ["N", 0.9978, 0.8306, 0.616], ["N", 0.0025, 0.3344, 0.6157], ["Ga", 0.166, 0.6668, 0.5716], ["Ga", 0.3327, 0.9997, 0.5719], ["Ga", 0.1674, 0.1671, 0.5717], ["Ga", 0.3338, 0.5002, 0.5712], ["Ga", 0.5003, 0.8338, 0.5712], ["Ga", 0.5007, 0.3323, 0.572], ["Ga", 0.6672, 0.6665, 0.5714], ["Ga", 0.8334, 0.9996, 0.5715], ["Ga", 0.6663, 0.1668, 0.5716], ["Ga", 0.8332, 0.5, 0.5724], ["Ga", 0.9996, 0.8324, 0.5719], ["Ga", 0.001, 0.3341, 0.5716], ["N", 0.0, 0.5, 0.5572], ["N", 0.1667, 0.8333, 0.5572], ["N", 0.0, 0.0, 0.5572], ["N", 0.1667, 0.3333, 0.5572], ["N", 0.3333, 0.6667, 0.5572], ["N", 0.3333, 0.1667, 0.5572], ["N", 0.5, 0.5, 0.5572], ["N", 0.6667, 0.8333, 0.5572], ["N", 0.5, 0.0, 0.5572], ["N", 0.6667, 0.3333, 0.5572], ["N", 0.8333, 0.6667, 0.5572], ["N", 0.8333, 0.1667, 0.5572], ["Ga", 0.0, 0.5, 0.5133], ["Ga", 0.1667, 0.8333, 0.5133], ["Ga", 0.0, 0.0, 0.5133], ["Ga", 0.1667, 0.3333, 0.5133], ["Ga", 0.3333, 0.6667, 0.5133], ["Ga", 0.3333, 0.1667, 0.5133], ["Ga", 0.5, 0.5, 0.5133], ["Ga", 0.6667, 0.8333, 0.5133], ["Ga", 0.5, 0.0, 0.5133], ["Ga", 0.6667, 0.3333, 0.5133], ["Ga", 0.8333, 0.6667, 0.5133], ["Ga", 0.8333, 0.1667, 0.5133], ["N", 0.1667, 0.6667, 0.4989], ["N", 0.3333, 1.0, 0.4989], ["N", 0.1667, 0.1667, 0.4989], ["N", 0.3333, 0.5, 0.4989], ["N", 0.5, 0.8333, 0.4989], ["N", 0.5, 0.3333, 0.4989], ["N", 0.6667, 0.6667, 0.4989], ["N", 0.8333, 1.0, 0.4989], ["N", 0.6667, 0.1667, 0.4989], ["N", 0.8333, 0.5, 0.4989], ["N", 0.0, 0.8333, 0.4989], ["N", 1.0, 0.3333, 0.4989], ["Ga", 0.1667, 0.6667, 0.455], ["Ga", 0.3333, 1.0, 0.455], ["Ga", 0.1667, 0.1667, 0.455], ["Ga", 0.3333, 0.5, 0.455], ["Ga", 0.5, 0.8333, 0.455], ["Ga", 0.5, 0.3333, 0.455], ["Ga", 0.6667, 0.6667, 0.455], ["Ga", 0.8333, 1.0, 0.455], ["Ga", 0.6667, 0.1667, 0.455], ["Ga", 0.8333, 0.5, 0.455], ["Ga", 0.0, 0.8333, 0.455], ["Ga", 1.0, 0.3333, 0.455], ["N", 0.0, 0.5, 0.4406], ["N", 0.1667, 0.8333, 0.4406], ["N", 0.0, 0.0, 0.4406], ["N", 0.1667, 0.3333, 0.4406], ["N", 0.3333, 0.6667, 0.4406], ["N", 0.3333, 0.1667, 0.4406], ["N", 0.5, 0.5, 0.4406], ["N", 0.6667, 0.8333, 0.4406], ["N", 0.5, 0.0, 0.4406], ["N", 0.6667, 0.3333, 0.4406], ["N", 0.8333, 0.6667, 0.4406], ["N", 0.8333, 0.1667, 0.4406], ["Ga", 0.0, 0.5, 0.3967], ["Ga", 0.1667, 0.8333, 0.3967], ["Ga", 0.0, 0.0, 0.3967], ["Ga", 0.1667, 0.3333, 0.3967], ["Ga", 0.3333, 0.6667, 0.3967], ["Ga", 0.3333, 0.1667, 0.3967], ["Ga", 0.5, 0.5, 0.3967], ["Ga", 0.6667, 0.8333, 0.3967], ["Ga", 0.5, 0.0, 0.3967], ["Ga", 0.6667, 0.3333, 0.3967], ["Ga", 0.8333, 0.6667, 0.3967], ["Ga", 0.8333, 0.1667, 0.3967], ["N", 0.1667, 0.6667, 0.3823], ["N", 0.3333, 1.0, 0.3823], ["N", 0.1667, 0.1667, 0.3823], ["N", 0.3333, 0.5, 0.3823], ["N", 0.5, 0.8333, 0.3823], ["N", 0.5, 0.3333, 0.3823], ["N", 0.6667, 0.6667, 0.3823], ["N", 0.8333, 1.0, 0.3823], ["N", 0.6667, 0.1667, 0.3823], ["N", 0.8333, 0.5, 0.3823], ["N", 0.0, 0.8333, 0.3823], ["N", 1.0, 0.3333, 0.3823], ["H", 0.3333, 1.0, 0.3594], ["H", 0.1667, 0.1667, 0.3594], ["H", 0.3333, 0.5, 0.3594], ["H", 0.5, 0.8333, 0.3594], ["H", 0.6667, 0.6667, 0.3594], ["H", 0.6667, 0.1667, 0.3594], ["H", 0.8333, 0.5, 0.3594], ["H", 0.0, 0.8333, 0.3594], ["H", 1.0, 0.3333, 0.3594], ["Ga", 0.0017, 0.5014, 0.0001], ["Ga", 0.1728, 0.8338, 0.003], ["Ga", 0.0016, 0.0031, 0.0013], ["Ga", 0.1715, 0.3332, 0.9993], ["Ga", 0.3375, 0.665, 0.0009], ["Ga", 0.3313, 0.1662, 0.0002], ["Ga", 0.5034, 0.5006, 0.0013], ["Ga", 0.6714, 0.8371, 0.0007], ["Ga", 0.5012, 0.0049, 0.0013], ["Ga", 0.6659, 0.3317, 0.9972], ["Ga", 0.8341, 0.6663, 0.9975], ["Ga", 0.8388, 0.1741, 0.9984], ["N", 0.1706, 0.6649, 0.0151], ["N", 0.3358, 0.003, 0.0155], ["N", 0.1674, 0.1672, 0.0153], ["N", 0.3364, 0.4994, 0.0151], ["N", 0.503, 0.8368, 0.0139], ["N", 0.5003, 0.3314, 0.0139], ["N", 0.671, 0.6699, 0.0139], ["N", 0.8347, 0.0057, 0.0142], ["N", 0.6702, 0.1691, 0.0136], ["N", 0.8328, 0.5002, 0.0133], ["N", 0.0012, 0.8328, 0.0135], ["N", 0.005, 0.3362, 0.014], ["Ga", 0.167, 0.6655, 0.0588], ["Ga", 0.334, 0.001, 0.059], ["Ga", 0.1672, 0.1672, 0.0586], ["Ga", 0.3334, 0.4994, 0.0586], ["Ga", 0.5005, 0.8338, 0.0583], ["Ga", 0.5004, 0.3327, 0.058], ["Ga", 0.6677, 0.6671, 0.0582], ["Ga", 0.8335, 0.0015, 0.0582], ["Ga", 0.668, 0.1679, 0.0578], ["Ga", 0.8329, 0.4999, 0.0575], ["Ga", 0.9993, 0.8327, 0.0581], ["Ga", 0.0008, 0.3336, 0.0579], ["N", 0.0, 0.5, 0.0727], ["N", 0.1667, 0.8333, 0.0727], ["N", 0.0, 0.0, 0.0727], ["N", 0.1667, 0.3333, 0.0727], ["N", 0.3333, 0.6667, 0.0727], ["N", 0.3333, 0.1667, 0.0727], ["N", 0.5, 0.5, 0.0727], ["N", 0.6667, 0.8333, 0.0727], ["N", 0.5, 0.0, 0.0727], ["N", 0.6667, 0.3333, 0.0727], ["N", 0.8333, 0.6667, 0.0727], ["N", 0.8333, 0.1667, 0.0727], ["Ga", 0.0, 0.5, 0.1166], ["Ga", 0.1667, 0.8333, 0.1166], ["Ga", 0.0, 0.0, 0.1166], ["Ga", 0.1667, 0.3333, 0.1166], ["Ga", 0.3333, 0.6667, 0.1166], ["Ga", 0.3333, 0.1667, 0.1166], ["Ga", 0.5, 0.5, 0.1166], ["Ga", 0.6667, 0.8333, 0.1166], ["Ga", 0.5, 0.0, 0.1166], ["Ga", 0.6667, 0.3333, 0.1166], ["Ga", 0.8333, 0.6667, 0.1166], ["Ga", 0.8333, 0.1667, 0.1166], ["N", 0.1667, 0.6667, 0.131], ["N", 0.3333, 1.0, 0.131], ["N", 0.1667, 0.1667, 0.131], ["N", 0.3333, 0.5, 0.131], ["N", 0.5, 0.8333, 0.131], ["N", 0.5, 0.3333, 0.131], ["N", 0.6667, 0.6667, 0.131], ["N", 0.8333, 1.0, 0.131], ["N", 0.6667, 0.1667, 0.131], ["N", 0.8333, 0.5, 0.131], ["N", 0.0, 0.8333, 0.131], ["N", 1.0, 0.3333, 0.131], ["Ga", 0.1667, 0.6667, 0.1749], ["Ga", 0.3333, 1.0, 0.1749], ["Ga", 0.1667, 0.1667, 0.1749], ["Ga", 0.3333, 0.5, 0.1749], ["Ga", 0.5, 0.8333, 0.1749], ["Ga", 0.5, 0.3333, 0.1749], ["Ga", 0.6667, 0.6667, 0.1749], ["Ga", 0.8333, 1.0, 0.1749], ["Ga", 0.6667, 0.1667, 0.1749], ["Ga", 0.8333, 0.5, 0.1749], ["Ga", 0.0, 0.8333, 0.1749], ["Ga", 1.0, 0.3333, 0.1749], ["N", 0.0, 0.5, 0.1893], ["N", 0.1667, 0.8333, 0.1893], ["N", 0.0, 0.0, 0.1893], ["N", 0.1667, 0.3333, 0.1893], ["N", 0.3333, 0.6667, 0.1893], ["N", 0.3333, 0.1667, 0.1893], ["N", 0.5, 0.5, 0.1893], ["N", 0.6667, 0.8333, 0.1893], ["N", 0.5, 0.0, 0.1893], ["N", 0.6667, 0.3333, 0.1893], ["N", 0.8333, 0.6667, 0.1893], ["N", 0.8333, 0.1667, 0.1893], ["Ga", 0.0, 0.5, 0.2332], ["Ga", 0.1667, 0.8333, 0.2332], ["Ga", 0.0, 0.0, 0.2332], ["Ga", 0.1667, 0.3333, 0.2332], ["Ga", 0.3333, 0.6667, 0.2332], ["Ga", 0.3333, 0.1667, 0.2332], ["Ga", 0.5, 0.5, 0.2332], ["Ga", 0.6667, 0.8333, 0.2332], ["Ga", 0.5, 0.0, 0.2332], ["Ga", 0.6667, 0.3333, 0.2332], ["Ga", 0.8333, 0.6667, 0.2332], ["Ga", 0.8333, 0.1667, 0.2332], ["N", 0.1667, 0.6667, 0.2476], ["N", 0.3333, 1.0, 0.2476], ["N", 0.1667, 0.1667, 0.2476], ["N", 0.3333, 0.5, 0.2476], ["N", 0.5, 0.8333, 0.2476], ["N", 0.5, 0.3333, 0.2476], ["N", 0.6667, 0.6667, 0.2476], ["N", 0.8333, 1.0, 0.2476], ["N", 0.6667, 0.1667, 0.2476], ["N", 0.8333, 0.5, 0.2476], ["N", 0.0, 0.8333, 0.2476], ["N", 1.0, 0.3333, 0.2476], ["H", 0.3333, 1.0, 0.2705], ["H", 0.1667, 0.1667, 0.2705], ["H", 0.3333, 0.5, 0.2705], ["H", 0.5, 0.8333, 0.2705], ["H", 0.6667, 0.6667, 0.2705], ["H", 0.6667, 0.1667, 0.2705], ["H", 0.8333, 0.5, 0.2705], ["H", 0.0, 0.8333, 0.2705], ["H", 1.0, 0.3333, 0.2705], ["O", 0.0576, 0.6332, 0.8968], ["Zr", 0.3441, 0.0146, 0.8602], ["Zr", 0.9882, 0.6658, 0.6961], ["O", 0.4851, 0.9985, 0.9586], ["Zr", 0.9212, 0.4654, 0.8702], ["O", 0.0794, 0.3736, 0.7839], ["N", 0.3405, 0.1371, 0.896], ["O", 0.0503, 0.3797, 0.7275], ["O", 0.4036, 0.5199, 0.7911], ["O", 0.9868, 0.0127, 0.9601], ["O", 0.6827, 0.8533, 0.9577], ["O", 0.1363, 0.9182, 0.8468], ["O", 0.6431, 0.8377, 0.7761], ["N", 0.3572, 0.1776, 0.8312], ["N", 0.3336, 0.1703, 0.6741], ["N", 0.4688, 0.8632, 0.7375], ["Zr", 0.5129, 0.8478, 0.9382], ["N", 0.7625, 0.1102, 0.7988], ["Zr", 0.3524, 0.4835, 0.9327], ["O", 0.3823, 0.6662, 0.9599], ["Zr", 0.1463, 0.0563, 0.8107], ["O", 0.323, 0.6885, 0.6691], ["O", 0.2093, 0.3129, 0.8388], ["Zr", 0.2627, 0.6721, 0.8784], ["Zr", 0.6282, 0.6565, 0.6977], ["O", 0.8542, 0.1184, 0.7294], ["N", 0.6198, 0.3672, 0.7884], ["Zr", 0.4327, 0.3548, 0.8024], ["Sc", 0.029, 0.2063, 0.8722], ["O", 0.6612, 0.0306, 0.9102], ["N", 0.2567, 0.6675, 0.7814], ["Sc", 0.1111, 0.7317, 0.8219], ["O", 0.229, 0.2214, 0.7812], ["O", 0.559, 0.0855, 0.8514], ["Zr", 0.8312, 0.9896, 0.69], ["O", 0.1973, 0.8197, 0.9618], ["Zr", 0.0571, 0.2127, 0.7552], ["O", 0.8592, 0.2215, 0.9566], ["Zr", 0.7389, 0.2336, 0.9243], ["O", 0.9988, 0.9978, 0.6714], ["Zr", 0.0646, 0.5359, 0.7614], ["N", 0.1508, 0.8298, 0.674], ["O", 0.7844, 0.3783, 0.8345], ["Zr", 0.5848, 0.6493, 0.8679], ["Zr", 0.1685, 0.0024, 0.7], ["N", 0.1879, 0.3307, 0.9568], ["Zr", 0.2316, 0.494, 0.8185], ["O", 0.9604, 0.0092, 0.7757], ["Zr", 0.6657, 0.4853, 0.9327], ["O", 0.0032, 0.4968, 0.6739], ["O", 0.5031, 0.0517, 0.7821], ["Zr", 0.8496, 0.2997, 0.7034], ["O", 0.8157, 0.655, 0.6748], ["O", 0.7143, 0.606, 0.7382], ["O", 0.1644, 0.9028, 0.7896], ["O", 0.9722, 0.0265, 0.8378], ["Sc", 0.3243, 0.9041, 0.7634], ["O", 0.7718, 0.739, 0.8926], ["N", 0.9248, 0.3043, 0.8945], ["O", 0.5082, 0.7394, 0.9002], ["Zr", 0.1468, 0.131, 0.9296], ["Zr", 0.3619, 0.3085, 0.8715], ["O", 0.6911, 0.3093, 0.6736], ["Sc", 0.3461, 0.8452, 0.6976], ["O", 0.9188, 0.6581, 0.8484], ["N", 0.6631, 0.8218, 0.6716], ["O", 0.5135, 0.4917, 0.67], ["O", 0.7509, 0.4145, 0.9004], ["Zr", 0.5037, 0.1639, 0.6981], ["N", 0.6724, 0.2134, 0.7306], ["Zr", 0.2099, 0.5241, 0.6963], ["O", 0.5141, 0.4994, 0.9594], ["Zr", 0.8607, 0.7961, 0.7562], ["O", 0.8062, 0.744, 0.8005], ["N", 0.5629, 0.4888, 0.839], ["N", 0.6569, 0.3244, 0.9547], ["O", 0.1619, 0.1809, 0.722], ["Zr", 0.6802, 0.4044, 0.7448], ["Sc", 0.8452, 0.8606, 0.9335], ["Zr", 0.342, 0.3431, 0.6975], ["O", 0.4901, 0.0038, 0.6713], ["O", 0.6607, 0.8476, 0.8466], ["Sc", 0.0488, 0.3812, 0.9345], ["O", 0.9497, 0.5918, 0.7879], ["Sc", 0.5682, 0.9316, 0.8736], ["O", 0.163, 0.6678, 0.7228], ["Zr", 0.0274, 0.6986, 0.9364], ["O", 0.4993, 0.4753, 0.9007], ["N", 0.2034, 0.3704, 0.6717], ["Zr", 0.7645, 0.5491, 0.8179], ["Zr", 0.7868, 0.9441, 0.8105], ["O", 0.3778, 0.6006, 0.8534], ["O", 0.0142, 0.5188, 0.9582], ["N", 0.204, 0.2945, 0.8989], ["Zr", 0.6495, 0.0261, 0.7554], ["O", 0.8845, 0.4881, 0.728], ["N", 0.834, 0.6685, 0.953], ["Zr", 0.3136, 0.9849, 0.9309], ["O", 0.2956, 0.1285, 0.9592], ["O", 0.8407, 0.1644, 0.6703], ["Sc", 0.9743, 0.8678, 0.875], ["O", 0.9648, 0.0335, 0.8992], ["O", 0.3061, 0.8213, 0.843], ["Zr", 0.4384, 0.6817, 0.76], ["O", 0.2232, 0.5422, 0.9138], ["N", 0.089, 0.8962, 0.9163], ["O", 0.7706, 0.8487, 0.7242], ["N", 0.4009, 0.5571, 0.7203], ["O", 0.0115, 0.8213, 0.7271], ["N", 0.376, 0.8845, 0.8997], ["Zr", 0.6428, 0.1929, 0.8132], ["N", 0.3304, 0.0044, 0.7226], ["O", 0.5027, 0.3337, 0.7223], ["N", 0.1076, 0.5457, 0.844]]}, "structure_after_r2scan": {"lattice_angstrom": [[9.567, 5.524, 0.0], [-9.567, 5.524, 0.0], [0.0, 0.0, 44.541]], "sites_fractional": [["Ga", 0.0007, 0.499, 0.6305], ["Ga", 0.1644, 0.8321, 0.6314], ["Ga", 0.0012, 0.9996, 0.6288], ["Ga", 0.1699, 0.3357, 0.6308], ["Ga", 0.3333, 0.6685, 0.6281], ["Ga", 0.3325, 0.1656, 0.6312], ["Ga", 0.5001, 0.4976, 0.6284], ["Ga", 0.6621, 0.8293, 0.6296], ["Ga", 0.4987, 0.9995, 0.6296], ["Ga", 0.6706, 0.3318, 0.632], ["Ga", 0.8292, 0.6658, 0.6313], ["Ga", 0.8335, 0.1671, 0.628], ["N", 0.1636, 0.6658, 0.6154], ["N", 0.3307, 0.9984, 0.6158], ["N", 0.1673, 0.1676, 0.6157], ["N", 0.3361, 0.5025, 0.6148], ["N", 0.4998, 0.835, 0.6149], ["N", 0.5028, 0.3304, 0.6163], ["N", 0.6663, 0.6649, 0.615], ["N", 0.8327, 0.9987, 0.6155], ["N", 0.6662, 0.1656, 0.6154], ["N", 0.8336, 0.5002, 0.617], ["N", 0.9967, 0.8305, 0.6159], ["N", 0.0015, 0.3342, 0.6157], ["Ga", 0.1658, 0.6668, 0.5718], ["Ga", 0.3326, 0.9997, 0.5721], ["Ga", 0.1673, 0.1672, 0.5719], ["Ga", 0.3337, 0.5003, 0.5714], ["Ga", 0.5002, 0.8339, 0.5714], ["Ga", 0.5006, 0.3323, 0.5722], ["Ga", 0.6671, 0.6665, 0.5715], ["Ga", 0.8333, 0.9996, 0.5716], ["Ga", 0.6661, 0.1667, 0.5717], ["Ga", 0.8332, 0.5, 0.5725], ["Ga", 0.9996, 0.8324, 0.572], ["Ga", 0.001, 0.3341, 0.5718], ["N", 0.0, 0.5, 0.5572], ["N", 0.1667, 0.8333, 0.5572], ["N", 0.0, 0.0, 0.5572], ["N", 0.1667, 0.3333, 0.5572], ["N", 0.3333, 0.6667, 0.5572], ["N", 0.3333, 0.1667, 0.5572], ["N", 0.5, 0.5, 0.5572], ["N", 0.6667, 0.8333, 0.5572], ["N", 0.5, 0.0, 0.5572], ["N", 0.6667, 0.3333, 0.5572], ["N", 0.8333, 0.6667, 0.5572], ["N", 0.8333, 0.1667, 0.5572], ["Ga", 0.0, 0.5, 0.5133], ["Ga", 0.1667, 0.8333, 0.5133], ["Ga", 0.0, 0.0, 0.5133], ["Ga", 0.1667, 0.3333, 0.5133], ["Ga", 0.3333, 0.6667, 0.5133], ["Ga", 0.3333, 0.1667, 0.5133], ["Ga", 0.5, 0.5, 0.5133], ["Ga", 0.6667, 0.8333, 0.5133], ["Ga", 0.5, 0.0, 0.5133], ["Ga", 0.6667, 0.3333, 0.5133], ["Ga", 0.8333, 0.6667, 0.5133], ["Ga", 0.8333, 0.1667, 0.5133], ["N", 0.1667, 0.6667, 0.4989], ["N", 0.3333, 1.0, 0.4989], ["N", 0.1667, 0.1667, 0.4989], ["N", 0.3333, 0.5, 0.4989], ["N", 0.5, 0.8333, 0.4989], ["N", 0.5, 0.3333, 0.4989], ["N", 0.6667, 0.6667, 0.4989], ["N", 0.8333, 1.0, 0.4989], ["N", 0.6667, 0.1667, 0.4989], ["N", 0.8333, 0.5, 0.4989], ["N", 0.0, 0.8333, 0.4989], ["N", 1.0, 0.3333, 0.4989], ["Ga", 0.1667, 0.6667, 0.455], ["Ga", 0.3333, 1.0, 0.455], ["Ga", 0.1667, 0.1667, 0.455], ["Ga", 0.3333, 0.5, 0.455], ["Ga", 0.5, 0.8333, 0.455], ["Ga", 0.5, 0.3333, 0.455], ["Ga", 0.6667, 0.6667, 0.455], ["Ga", 0.8333, 1.0, 0.455], ["Ga", 0.6667, 0.1667, 0.455], ["Ga", 0.8333, 0.5, 0.455], ["Ga", 0.0, 0.8333, 0.455], ["Ga", 1.0, 0.3333, 0.455], ["N", 0.0, 0.5, 0.4406], ["N", 0.1667, 0.8333, 0.4406], ["N", 0.0, 0.0, 0.4406], ["N", 0.1667, 0.3333, 0.4406], ["N", 0.3333, 0.6667, 0.4406], ["N", 0.3333, 0.1667, 0.4406], ["N", 0.5, 0.5, 0.4406], ["N", 0.6667, 0.8333, 0.4406], ["N", 0.5, 0.0, 0.4406], ["N", 0.6667, 0.3333, 0.4406], ["N", 0.8333, 0.6667, 0.4406], ["N", 0.8333, 0.1667, 0.4406], ["Ga", 0.0, 0.5, 0.3967], ["Ga", 0.1667, 0.8333, 0.3967], ["Ga", 0.0, 0.0, 0.3967], ["Ga", 0.1667, 0.3333, 0.3967], ["Ga", 0.3333, 0.6667, 0.3967], ["Ga", 0.3333, 0.1667, 0.3967], ["Ga", 0.5, 0.5, 0.3967], ["Ga", 0.6667, 0.8333, 0.3967], ["Ga", 0.5, 0.0, 0.3967], ["Ga", 0.6667, 0.3333, 0.3967], ["Ga", 0.8333, 0.6667, 0.3967], ["Ga", 0.8333, 0.1667, 0.3967], ["N", 0.1667, 0.6667, 0.3823], ["N", 0.3333, 1.0, 0.3823], ["N", 0.1667, 0.1667, 0.3823], ["N", 0.3333, 0.5, 0.3823], ["N", 0.5, 0.8333, 0.3823], ["N", 0.5, 0.3333, 0.3823], ["N", 0.6667, 0.6667, 0.3823], ["N", 0.8333, 1.0, 0.3823], ["N", 0.6667, 0.1667, 0.3823], ["N", 0.8333, 0.5, 0.3823], ["N", 0.0, 0.8333, 0.3823], ["N", 1.0, 0.3333, 0.3823], ["H", 0.3333, 1.0, 0.3594], ["H", 0.1667, 0.1667, 0.3594], ["H", 0.3333, 0.5, 0.3594], ["H", 0.5, 0.8333, 0.3594], ["H", 0.6667, 0.6667, 0.3594], ["H", 0.6667, 0.1667, 0.3594], ["H", 0.8333, 0.5, 0.3594], ["H", 0.0, 0.8333, 0.3594], ["H", 1.0, 0.3333, 0.3594], ["Ga", 0.0005, 0.5009, 0.0002], ["Ga", 0.171, 0.8329, 0.0028], ["Ga", 0.0006, 0.0028, 0.0013], ["Ga", 0.1703, 0.3325, 0.9992], ["Ga", 0.3371, 0.6651, 0.0008], ["Ga", 0.3297, 0.165, 0.0001], ["Ga", 0.5023, 0.5, 0.0012], ["Ga", 0.6704, 0.8368, 0.0003], ["Ga", 0.4993, 0.0036, 0.0012], ["Ga", 0.6646, 0.3312, 0.997], ["Ga", 0.8327, 0.6656, 0.9974], ["Ga", 0.8374, 0.1734, 0.998], ["N", 0.1702, 0.6646, 0.015], ["N", 0.3343, 0.0019, 0.0155], ["N", 0.1665, 0.1667, 0.0154], ["N", 0.3359, 0.4994, 0.015], ["N", 0.5026, 0.8365, 0.0141], ["N", 0.4989, 0.3307, 0.0139], ["N", 0.6698, 0.6697, 0.0139], ["N", 0.8336, 0.0053, 0.0142], ["N", 0.669, 0.1682, 0.0134], ["N", 0.8319, 0.4996, 0.0134], ["N", 0.0002, 0.8325, 0.0137], ["N", 0.0035, 0.3354, 0.0139], ["Ga", 0.167, 0.6656, 0.0586], ["Ga", 0.3339, 0.001, 0.0589], ["Ga", 0.167, 0.1672, 0.0585], ["Ga", 0.3333, 0.4994, 0.0584], ["Ga", 0.5005, 0.8339, 0.0582], ["Ga", 0.5002, 0.3326, 0.0578], ["Ga", 0.6677, 0.6672, 0.058], ["Ga", 0.8332, 0.0015, 0.058], ["Ga", 0.6678, 0.1678, 0.0576], ["Ga", 0.8326, 0.4999, 0.0574], ["Ga", 0.9991, 0.8327, 0.0579], ["Ga", 0.0006, 0.3334, 0.0577], ["N", 0.0, 0.5, 0.0727], ["N", 0.1667, 0.8333, 0.0727], ["N", 0.0, 0.0, 0.0727], ["N", 0.1667, 0.3333, 0.0727], ["N", 0.3333, 0.6667, 0.0727], ["N", 0.3333, 0.1667, 0.0727], ["N", 0.5, 0.5, 0.0727], ["N", 0.6667, 0.8333, 0.0727], ["N", 0.5, 0.0, 0.0727], ["N", 0.6667, 0.3333, 0.0727], ["N", 0.8333, 0.6667, 0.0727], ["N", 0.8333, 0.1667, 0.0727], ["Ga", 0.0, 0.5, 0.1166], ["Ga", 0.1667, 0.8333, 0.1166], ["Ga", 0.0, 0.0, 0.1166], ["Ga", 0.1667, 0.3333, 0.1166], ["Ga", 0.3333, 0.6667, 0.1166], ["Ga", 0.3333, 0.1667, 0.1166], ["Ga", 0.5, 0.5, 0.1166], ["Ga", 0.6667, 0.8333, 0.1166], ["Ga", 0.5, 0.0, 0.1166], ["Ga", 0.6667, 0.3333, 0.1166], ["Ga", 0.8333, 0.6667, 0.1166], ["Ga", 0.8333, 0.1667, 0.1166], ["N", 0.1667, 0.6667, 0.131], ["N", 0.3333, 1.0, 0.131], ["N", 0.1667, 0.1667, 0.131], ["N", 0.3333, 0.5, 0.131], ["N", 0.5, 0.8333, 0.131], ["N", 0.5, 0.3333, 0.131], ["N", 0.6667, 0.6667, 0.131], ["N", 0.8333, 1.0, 0.131], ["N", 0.6667, 0.1667, 0.131], ["N", 0.8333, 0.5, 0.131], ["N", 0.0, 0.8333, 0.131], ["N", 1.0, 0.3333, 0.131], ["Ga", 0.1667, 0.6667, 0.1749], ["Ga", 0.3333, 1.0, 0.1749], ["Ga", 0.1667, 0.1667, 0.1749], ["Ga", 0.3333, 0.5, 0.1749], ["Ga", 0.5, 0.8333, 0.1749], ["Ga", 0.5, 0.3333, 0.1749], ["Ga", 0.6667, 0.6667, 0.1749], ["Ga", 0.8333, 1.0, 0.1749], ["Ga", 0.6667, 0.1667, 0.1749], ["Ga", 0.8333, 0.5, 0.1749], ["Ga", 0.0, 0.8333, 0.1749], ["Ga", 1.0, 0.3333, 0.1749], ["N", 0.0, 0.5, 0.1893], ["N", 0.1667, 0.8333, 0.1893], ["N", 0.0, 0.0, 0.1893], ["N", 0.1667, 0.3333, 0.1893], ["N", 0.3333, 0.6667, 0.1893], ["N", 0.3333, 0.1667, 0.1893], ["N", 0.5, 0.5, 0.1893], ["N", 0.6667, 0.8333, 0.1893], ["N", 0.5, 0.0, 0.1893], ["N", 0.6667, 0.3333, 0.1893], ["N", 0.8333, 0.6667, 0.1893], ["N", 0.8333, 0.1667, 0.1893], ["Ga", 0.0, 0.5, 0.2332], ["Ga", 0.1667, 0.8333, 0.2332], ["Ga", 0.0, 0.0, 0.2332], ["Ga", 0.1667, 0.3333, 0.2332], ["Ga", 0.3333, 0.6667, 0.2332], ["Ga", 0.3333, 0.1667, 0.2332], ["Ga", 0.5, 0.5, 0.2332], ["Ga", 0.6667, 0.8333, 0.2332], ["Ga", 0.5, 0.0, 0.2332], ["Ga", 0.6667, 0.3333, 0.2332], ["Ga", 0.8333, 0.6667, 0.2332], ["Ga", 0.8333, 0.1667, 0.2332], ["N", 0.1667, 0.6667, 0.2476], ["N", 0.3333, 1.0, 0.2476], ["N", 0.1667, 0.1667, 0.2476], ["N", 0.3333, 0.5, 0.2476], ["N", 0.5, 0.8333, 0.2476], ["N", 0.5, 0.3333, 0.2476], ["N", 0.6667, 0.6667, 0.2476], ["N", 0.8333, 1.0, 0.2476], ["N", 0.6667, 0.1667, 0.2476], ["N", 0.8333, 0.5, 0.2476], ["N", 0.0, 0.8333, 0.2476], ["N", 1.0, 0.3333, 0.2476], ["H", 0.3333, 1.0, 0.2705], ["H", 0.1667, 0.1667, 0.2705], ["H", 0.3333, 0.5, 0.2705], ["H", 0.5, 0.8333, 0.2705], ["H", 0.6667, 0.6667, 0.2705], ["H", 0.6667, 0.1667, 0.2705], ["H", 0.8333, 0.5, 0.2705], ["H", 0.0, 0.8333, 0.2705], ["H", 1.0, 0.3333, 0.2705], ["O", 0.0565, 0.6329, 0.8967], ["Zr", 0.3364, 0.0138, 0.8605], ["Zr", 0.9852, 0.6642, 0.6964], ["O", 0.4778, 0.9938, 0.9589], ["Zr", 0.9176, 0.467, 0.8698], ["O", 0.0724, 0.3736, 0.784], ["N", 0.3266, 0.1346, 0.8967], ["O", 0.0483, 0.38, 0.7274], ["O", 0.3964, 0.519, 0.7913], ["O", 0.9833, 0.0127, 0.9605], ["O", 0.6801, 0.8531, 0.9576], ["O", 0.13, 0.9161, 0.8465], ["O", 0.6385, 0.8368, 0.7761], ["N", 0.3502, 0.1792, 0.832], ["N", 0.3312, 0.1712, 0.6742], ["N", 0.4631, 0.8615, 0.7377], ["Zr", 0.5113, 0.8493, 0.9377], ["N", 0.7546, 0.1082, 0.7992], ["Zr", 0.349, 0.4847, 0.9328], ["O", 0.3825, 0.6677, 0.96], ["Zr", 0.1387, 0.0557, 0.8109], ["O", 0.3205, 0.6888, 0.669], ["O", 0.195, 0.3067, 0.8394], ["Zr", 0.2598, 0.6719, 0.8787], ["Zr", 0.6283, 0.6559, 0.6978], ["O", 0.8487, 0.12, 0.7295], ["N", 0.6147, 0.3666, 0.7887], ["Zr", 0.4294, 0.3558, 0.8028], ["Sc", 0.0217, 0.2042, 0.8722], ["O", 0.6562, 0.0305, 0.9101], ["N", 0.25, 0.6687, 0.7821], ["Sc", 0.1091, 0.7322, 0.8216], ["O", 0.2226, 0.2234, 0.7818], ["O", 0.5514, 0.0883, 0.8518], ["Zr", 0.8294, 0.9904, 0.6904], ["O", 0.1894, 0.8169, 0.9618], ["Zr", 0.053, 0.2132, 0.7555], ["O", 0.8541, 0.2193, 0.9565], ["Zr", 0.7352, 0.2335, 0.9239], ["O", 0.9961, 0.998, 0.6713], ["Zr", 0.0609, 0.5361, 0.7614], ["N", 0.1488, 0.8301, 0.6741], ["O", 0.7796, 0.3771, 0.8346], ["Zr", 0.579, 0.6499, 0.8675], ["Zr", 0.1651, 0.0009, 0.7003], ["N", 0.1839, 0.3297, 0.9568], ["Zr", 0.2241, 0.4904, 0.8185], ["O", 0.9559, 0.0097, 0.7761], ["Zr", 0.6612, 0.4854, 0.9325], ["O", 0.9994, 0.4965, 0.6737], ["O", 0.4968, 0.0511, 0.782], ["Zr", 0.8482, 0.2999, 0.7034], ["O", 0.8156, 0.6546, 0.6743], ["O", 0.7132, 0.6068, 0.7381], ["O", 0.1604, 0.9047, 0.7895], ["O", 0.9642, 0.0229, 0.8383], ["Sc", 0.3184, 0.9035, 0.7633], ["O", 0.7658, 0.7385, 0.8929], ["N", 0.9193, 0.3032, 0.8944], ["O", 0.4979, 0.7411, 0.8992], ["Zr", 0.1423, 0.1307, 0.9294], ["Zr", 0.3505, 0.3073, 0.872], ["O", 0.688, 0.3087, 0.6735], ["Sc", 0.3439, 0.8452, 0.6975], ["O", 0.9147, 0.6568, 0.8485], ["N", 0.6631, 0.8219, 0.6717], ["O", 0.5111, 0.4935, 0.6701], ["O", 0.7487, 0.4174, 0.9005], ["Zr", 0.5019, 0.1655, 0.6979], ["N", 0.6682, 0.2135, 0.7306], ["Zr", 0.2099, 0.5251, 0.6967], ["O", 0.5107, 0.498, 0.9595], ["Zr", 0.8594, 0.7966, 0.7566], ["O", 0.8043, 0.7458, 0.8007], ["N", 0.5625, 0.4934, 0.8383], ["N", 0.6546, 0.3252, 0.9547], ["O", 0.1573, 0.1797, 0.7221], ["Zr", 0.6765, 0.4035, 0.7451], ["Sc", 0.8449, 0.8605, 0.9336], ["Zr", 0.3375, 0.3406, 0.6977], ["O", 0.4885, 0.005, 0.6714], ["O", 0.6548, 0.8476, 0.8469], ["Sc", 0.0445, 0.3801, 0.9344], ["O", 0.946, 0.5932, 0.7877], ["Sc", 0.5626, 0.9343, 0.873], ["O", 0.1596, 0.6678, 0.7225], ["Zr", 0.022, 0.6951, 0.936], ["O", 0.4923, 0.4757, 0.9005], ["N", 0.2013, 0.3721, 0.6718], ["Zr", 0.7619, 0.5498, 0.8177], ["Zr", 0.7803, 0.9416, 0.8105], ["O", 0.3696, 0.5923, 0.8538], ["O", 0.0106, 0.5174, 0.9585], ["N", 0.1965, 0.2955, 0.8996], ["Zr", 0.6438, 0.0269, 0.7558], ["O", 0.8807, 0.4873, 0.7278], ["N", 0.83, 0.6673, 0.9534], ["Zr", 0.3054, 0.9827, 0.9311], ["O", 0.2912, 0.1273, 0.9595], ["O", 0.839, 0.1643, 0.6702], ["Sc", 0.9682, 0.8676, 0.8747], ["O", 0.9612, 0.0334, 0.8998], ["O", 0.3049, 0.8225, 0.8433], ["Zr", 0.4342, 0.6821, 0.7603], ["O", 0.2198, 0.5433, 0.9146], ["N", 0.0782, 0.8913, 0.9166], ["O", 0.7708, 0.8498, 0.7243], ["N", 0.3958, 0.5567, 0.7206], ["O", 0.0106, 0.8215, 0.7271], ["N", 0.3711, 0.8875, 0.8997], ["Zr", 0.6361, 0.1931, 0.8135], ["N", 0.3282, 0.0059, 0.7225], ["O", 0.5019, 0.3371, 0.7218], ["N", 0.1044, 0.5474, 0.844]]}, "definitions": "The barrier for holes is the channel's valence edge less the insulator's, and that for electrons is the insulator's conduction edge less the channel's. By our own rule, the glass's valence edge passes over one filled level for every 20 anions, which in oxides usually puts it 0.2 to 0.7 eV under the highest, and with nitrogen can put it further. Its conduction edge passes over up to as many empty levels that are spread over fewer than ten atoms.", "run_times": ["r²SCAN and HSE06 on the channel's crystal (4 atoms): 11 s on 16 vCPUs (Intel Xeon).", "melt, quench and vibrations of the glass with PET-MAD, 6 runs (106 atoms): 1,430 to 2,281 s each on 4 vCPUs (AMD EPYC, Intel Xeon).", "r²SCAN relaxation of the glass in the DFT code, 6 runs (106 atoms): 239 to 864 s each on 16 vCPUs (Intel Xeon).", "levels of the glass in the DFT code, once with HSE06 and twice with dielectric-dependent PBE0, 6 runs (106 atoms): 340 to 555 s each on 16 vCPUs (Intel Xeon).", "melt and quench of the insulator on the channel with PET-MAD, 10 runs (282 atoms): 1,358 to 2,262 s each on 16 vCPUs (AMD EPYC).", "r²SCAN relaxation of the stack in the DFT code, 10 runs (372 atoms): 387 to 664 s each on 16 vCPUs (Intel Xeon)."]}